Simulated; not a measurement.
{"material": "amorphous SiO₂/largely crystalline HfO₂ with an oxide layer of 50% In and 50% Na", "family": "dipole layers between amorphous silica and largely crystalline hafnia", "design": {"dopant": "Na", "codopant": "In", "share": 50}, "added_cations_1e14_per_cm2": {"In": 3.63, "Na": 3.63}, "method": "Learned potentials made this structure. NEP89 quenched the two films, and PET-MAD relaxed them, and then, with every mass set to 25 u, melted the middle of the stack at 5000 K, held it at 3200 K for 4.5 ps, cooled it to 1400 K in 9 ps and then to 100 K, and relaxed it. r²SCAN at 500 eV (PAW, Γ point, dipole correction) then relaxed it for up to 12 steps, towards 0.12 eV/Å. Atoms tagged 0 stayed where the potentials put them, and those tagged 2 moved as one body. The undoped stacks' and crystalline oxides' values were calculated beforehand in the DFT code, with the same PAW files. A threshold shift is the vacuum step of a blank, which is the same stack with a layer of HfO₂, less this stack's.", "check_against_measurements": "This method missed its check: for six elements, differences between mean shifts were 0.32 V off, where 0.25 was allowed and predicting no change gives 0.44. That supports a large change's direction, and not its size. The other quantities are unchecked. No measured shift was compared for In. No measured shift was compared for Na.", "limits": "There is no silicon channel, gate metal or fixed charge, and the layer was put at the interface by hand. The potentials have no explicit long-range electrostatics. PET-MAD's energies favour large dipoles more than r²SCAN's do, so it probably exaggerates differences between layers. The slab's free faces can set its gap. The melt's height is fixed by an assumed volume for each oxide, which the added thickness mostly repeats.", "note": "This is one small glass. Its step scatters from glass to glass by 0.6 to 1.2 V, depending on the layer, so only the mean of many is a prediction. A state's shares are as the DFT code divides it among the atoms, and another division would give other shares.", "zero_of_the_shifts": "The blank only adds HfO₂ to HfO₂, which should shift nothing, yet its vacuum step lies 0.26 ± 0.05 V from that of the stack with no layer, for an unknown cause. So the zero of these shifts is unsure by about that much, and those from the blank were mostly more negative than the measured ones.", "threshold_shift_of_all_cells_V": {"mean": -0.918, "standard_error": 0.085, "cells": 128, "mean_from_the_stack_with_no_layer": -0.653}, "r2SCAN": {"vacuum_step_hafnia_less_silica_eV": -0.503, "slab_gap_eV": 3.4, "highest_filled_state_shares": {"Si": 0.0, "O": 0.95, "Hf": 0.05, "In": 0.0, "Na": 0.0}, "lowest_empty_state_shares": {"Si": 0.04, "O": 0.55, "Hf": 0.05, "In": 0.32, "Na": 0.04}, "threshold_shift_V": -1.338, "largest_force_left_eV_per_angstrom": 0.086, "dopants": {"In": {"effective_coordination_number": 5.21, "oxygen_bond_angstrom": 2.168, "share_of_its_oxygens_on_Si": 0.56, "share_of_its_oxygens_on_Hf": 0.69}, "Na": {"effective_coordination_number": 3.67, "oxygen_bond_angstrom": 2.373, "share_of_its_oxygens_on_Si": 0.47, "share_of_its_oxygens_on_Hf": 0.8}}, "Si_O_Si_bridges": 42, "oxygens_on_one_Si": 13, "O_O_bonds": 0}, "structure_from_the_learned_potentials": {"cell_angstrom": [10.5, 10.5, 29.0], "elements": "Si O O O O Si Si O O O Si O Si O O Si Si O Si Si O O O O O O O Si O O Si O O O O O O O Si O Si Si O O Si O Si O O O O Si O O O O Si O O O Si O O Si O O Si O O Si Si Si O O O O Hf O O Hf Hf O O O O O Hf O O O O O Hf O O O Hf O O O O O O Hf O O Hf Hf Hf O O O O O Hf O O Hf Hf Hf O O Hf O O Hf O O O O Hf Hf O O Hf O Hf O Hf Hf O Hf Hf O O O In O Na In O Na O O O Na O In In Na", "tags": "1111101001001000110101010100110100111100100110101001001000011110010110111121112112111211121211222122111121221212211111122222212121221122221222221111111111111111", "positions_angstrom": [[7.042, 3.227, 13.95], [6.936, 7.96, 12.338], [2.22, 8.121, 11.375], [0.105, 4.228, 12.483], [2.554, 2.311, 17.804], [1.683, 9.349, 6.088], [9.193, 6.915, 9.769], [3.358, 4.165, 8.684], [4.925, 0.256, 5.846], [8.756, 8.209, 10.631], [9.61, 0.079, 6.272], [5.833, 0.377, 8.312], [3.415, 1.806, 11.678], [0.012, 7.313, 8.964], [5.95, 8.423, 5.516], [5.747, 9.278, 8.582], [8.672, 2.145, 10.136], [1.376, 4.87, 10.117], [7.364, 8.308, 6.36], [6.33, 1.339, 12.067], [2.105, 6.207, 7.932], [0.849, 7.704, 16.225], [8.967, 1.576, 6.094], [10.259, 5.26, 15.039], [4.511, 8.769, 7.637], [5.597, 8.733, 10.071], [7.072, 8.589, 7.944], [4.584, 9.181, 6.043], [5.92, 10.315, 11.992], [0.626, 9.896, 12.255], [1.116, 0.447, 8.393], [4.561, 5.557, 12.19], [8.209, 4.13, 6.785], [3.106, 8.949, 5.365], [7.762, 5.931, 15.056], [2.464, 6.184, 13.164], [9.616, 1.049, 10.862], [4.962, 2.203, 12.038], [8.014, 2.541, 7.016], [8.266, 6.064, 8.685], [8.487, 8.408, 12.25], [0.682, 6.831, 7.56], [0.907, 7.991, 6.482], [8.644, 9.964, 12.698], [5.673, 8.754, 11.696], [1.533, 2.036, 8.378], [9.923, 0.435, 12.352], [8.243, 2.182, 8.588], [9.54, 5.86, 10.964], [2.145, 10.183, 7.4], [6.48, 2.259, 6.609], [1.895, 9.672, 11.28], [10.131, 0.107, 7.83], [10.202, 5.732, 6.904], [6.78, 4.262, 16.77], [7.892, 6.78, 6.191], [8.597, 5.654, 7.135], [3.987, 2.076, 7.418], [8.492, 9.428, 5.953], [9.558, 3.486, 10.192], [0.034, 4.541, 10.905], [3.51, 6.399, 10.24], [7.225, 1.998, 10.877], [5.31, 1.259, 7.05], [0.48, 10.253, 5.394], [3.419, 2.044, 10.084], [3.064, 2.584, 8.616], [1.429, 10.256, 9.824], [4.419, 8.08, 12.373], [2.675, 5.5, 9.251], [3.356, 6.89, 11.892], [1.253, 3.298, 17.762], [1.634, 10.199, 17.798], [6.991, 1.643, 13.502], [1.994, 9.332, 21.821], [6.324, 8.015, 16.436], [7.242, 9.324, 17.626], [8.598, 8.422, 18.869], [8.993, 9.332, 21.82], [5.983, 6.112, 16.062], [1.955, 6.186, 19.405], [3.744, 9.005, 23.634], [8.985, 5.951, 17.569], [0.486, 7.638, 19.065], [0.16, 0.096, 19.93], [1.99, 1.359, 21.62], [6.565, 4.174, 18.722], [0.172, 5.325, 20.052], [3.745, 5.41, 20.06], [5.493, 4.08, 21.82], [0.501, 2.585, 19.099], [8.994, 4.084, 21.823], [5.014, 7.082, 19.561], [7.446, 4.17, 12.686], [3.743, 1.313, 23.574], [0.242, 6.565, 23.584], [3.745, 10.444, 22.103], [4.152, 5.925, 15.282], [7.244, 6.564, 23.579], [1.994, 4.083, 21.818], [5.849, 8.832, 19.085], [7.392, 0.464, 19.963], [3.682, 0.182, 19.908], [5.527, 0.777, 19.363], [0.246, 3.754, 23.633], [7.327, 5.551, 19.996], [5.493, 7.859, 23.21], [0.242, 10.446, 22.104], [8.904, 4.243, 16.522], [7.242, 3.754, 23.635], [0.143, 3.074, 16.562], [0.242, 9.007, 23.633], [8.991, 1.36, 21.623], [8.366, 3.2, 18.479], [3.873, 4.532, 13.668], [2.341, 4.047, 15.025], [5.56, 3.665, 14.487], [9.137, 1.52, 19.423], [9.175, 6.595, 19.472], [8.993, 7.86, 23.21], [8.994, 6.611, 21.626], [3.745, 6.563, 23.582], [5.493, 2.608, 23.209], [5.491, 1.359, 21.623], [0.243, 1.313, 23.576], [1.918, 0.975, 19.283], [7.242, 9.005, 23.634], [5.334, 2.695, 18.967], [5.491, 6.607, 21.626], [3.275, 7.626, 18.85], [8.993, 2.608, 23.209], [1.992, 7.861, 23.214], [5.92, 0.388, 17.442], [8.31, 3.141, 14.956], [0.244, 5.198, 22.111], [5.494, 9.33, 21.818], [3.744, 5.197, 22.108], [7.244, 1.312, 23.58], [10.434, 9.17, 17.864], [7.244, 5.195, 22.108], [1.992, 6.611, 21.629], [1.994, 2.608, 23.206], [7.245, 10.446, 22.106], [3.743, 3.754, 23.634], [9.05, 0.373, 17.838], [9.329, 7.466, 13.267], [9.388, 7.254, 15.519], [10.191, 1.471, 13.553], [6.02, 4.515, 10.91], [0.846, 3.076, 14.069], [2.66, 2.856, 12.67], [4.566, 2.599, 16.634], [5.524, 5.904, 18.058], [8.969, 9.064, 16.294], [1.692, 4.875, 17.831], [3.702, 9.222, 17.377], [3.022, 0.245, 11.865], [8.97, 5.397, 13.271], [1.864, 6.097, 15.389], [8.884, 0.839, 15.386]]}, "structure_after_r2SCAN": {"cell_angstrom": [10.5, 10.5, 29.0], "elements": "Si O O O O Si Si O O O Si O Si O O Si Si O Si Si O O O O O O O Si O O Si O O O O O O O Si O Si Si O O Si O Si O O O O Si O O O O Si O O O Si O O Si O O Si O O Si Si Si O O O O Hf O O Hf Hf O O O O O Hf O O O O O Hf O O O Hf O O O O O O Hf O O Hf Hf Hf O O O O O Hf O O Hf Hf Hf O O Hf O O Hf O O O O Hf Hf O O Hf O Hf O Hf Hf O Hf Hf O O O In O Na In O Na O O O Na O In In Na", "tags": "1111101001001000110101010100110100111100100110101001001000011110010110111121112112111211121211222122111121221212211111122222212121221122221222221111111111111111", "positions_angstrom": [[7.025, 3.415, 13.86], [6.958, 8.088, 12.332], [2.267, 8.217, 11.32], [0.05, 4.296, 12.47], [2.594, 2.724, 17.623], [1.683, 9.349, 6.088], [9.168, 6.969, 9.744], [3.358, 4.165, 8.684], [4.925, 0.256, 5.846], [8.702, 8.296, 10.535], [9.61, 0.079, 6.272], [5.833, 0.377, 8.312], [3.426, 1.892, 11.684], [0.012, 7.313, 8.964], [5.95, 8.423, 5.516], [5.747, 9.278, 8.582], [8.702, 2.225, 10.124], [1.372, 4.888, 10.116], [7.364, 8.308, 6.36], [6.349, 1.426, 12.066], [2.105, 6.207, 7.932], [0.873, 8.03, 16.064], [8.967, 1.576, 6.094], [10.256, 5.559, 14.946], [4.511, 8.769, 7.637], [5.597, 8.787, 10.085], [7.072, 8.589, 7.944], [4.584, 9.181, 6.043], [5.906, 10.409, 12.016], [0.634, 9.968, 12.254], [1.116, 0.447, 8.393], [4.59, 5.683, 12.15], [8.209, 4.13, 6.785], [3.106, 8.949, 5.365], [7.765, 6.238, 14.911], [2.45, 6.289, 13.078], [9.731, 1.198, 10.831], [4.983, 2.291, 11.996], [8.014, 2.541, 7.016], [8.266, 6.064, 8.685], [8.496, 8.56, 12.157], [0.682, 6.831, 7.56], [0.907, 7.991, 6.482], [8.633, 10.128, 12.565], [5.672, 8.85, 11.71], [1.533, 2.036, 8.378], [9.968, 0.556, 12.324], [8.243, 2.182, 8.588], [9.548, 5.96, 10.961], [2.145, 10.183, 7.4], [6.48, 2.259, 6.609], [1.913, 9.758, 11.29], [10.131, 0.107, 7.83], [10.202, 5.732, 6.904], [6.76, 4.64, 16.608], [7.892, 6.78, 6.191], [8.597, 5.654, 7.135], [3.987, 2.076, 7.418], [8.492, 9.428, 5.953], [9.511, 3.615, 10.135], [0.013, 4.614, 10.9], [3.498, 6.446, 10.204], [7.272, 2.03, 10.875], [5.31, 1.259, 7.05], [0.48, 10.253, 5.394], [3.428, 2.056, 10.078], [3.064, 2.584, 8.616], [1.438, 10.298, 9.827], [4.42, 8.176, 12.386], [2.675, 5.5, 9.251], [3.374, 6.981, 11.848], [1.28, 3.686, 17.559], [1.631, 10.622, 17.581], [7.012, 1.804, 13.484], [2.004, 9.801, 21.617], [6.309, 8.412, 16.213], [7.242, 9.721, 17.402], [8.602, 8.836, 18.648], [9.003, 9.801, 21.616], [5.981, 6.492, 15.892], [1.96, 6.638, 19.2], [3.754, 9.475, 23.43], [8.976, 6.331, 17.393], [0.487, 8.078, 18.886], [0.166, 0.538, 19.731], [2.0, 1.828, 21.416], [6.554, 4.591, 18.555], [0.189, 5.772, 19.846], [3.746, 5.864, 19.851], [5.503, 4.549, 21.616], [0.516, 3.002, 18.891], [9.004, 4.553, 21.619], [5.021, 7.528, 19.36], [7.414, 4.342, 12.585], [3.753, 1.782, 23.37], [0.252, 7.034, 23.38], [3.755, 10.914, 21.899], [4.166, 6.139, 15.165], [7.254, 7.033, 23.375], [2.005, 4.552, 21.614], [5.858, 9.27, 18.871], [7.409, 0.882, 19.759], [3.692, 0.608, 19.706], [5.545, 1.169, 19.159], [0.256, 4.223, 23.429], [7.333, 5.991, 19.802], [5.503, 8.328, 23.006], [0.252, 10.916, 21.9], [8.881, 4.592, 16.394], [7.252, 4.223, 23.431], [0.152, 3.384, 16.38], [0.252, 9.476, 23.429], [9.001, 1.829, 21.419], [8.366, 3.623, 18.319], [3.852, 4.668, 13.615], [2.333, 4.26, 14.965], [5.536, 3.788, 14.396], [9.146, 1.918, 19.213], [9.174, 7.024, 19.28], [9.003, 8.329, 23.006], [9.004, 7.08, 21.422], [3.755, 7.032, 23.378], [5.503, 3.077, 23.005], [5.501, 1.828, 21.419], [0.253, 1.782, 23.372], [1.932, 1.384, 19.076], [7.252, 9.474, 23.43], [5.358, 3.09, 18.788], [5.501, 7.076, 21.422], [3.289, 8.064, 18.628], [9.003, 3.077, 23.005], [2.002, 8.33, 23.01], [5.945, 0.813, 17.227], [8.306, 3.424, 14.852], [0.254, 5.668, 21.907], [5.504, 9.799, 21.614], [3.754, 5.666, 21.904], [7.254, 1.782, 23.376], [10.444, 9.571, 17.643], [7.254, 5.665, 21.904], [2.002, 7.08, 21.425], [2.003, 3.078, 23.002], [7.255, 10.916, 21.902], [3.753, 4.224, 23.43], [9.049, 0.778, 17.617], [9.393, 7.654, 13.138], [9.413, 7.575, 15.371], [10.226, 1.582, 13.529], [5.993, 4.605, 10.831], [0.804, 3.242, 14.106], [2.678, 2.964, 12.65], [4.654, 2.884, 16.478], [5.555, 6.335, 17.882], [8.971, 9.42, 16.079], [1.677, 5.284, 17.603], [3.699, 9.63, 17.096], [3.02, 0.336, 11.896], [8.946, 5.583, 13.198], [1.854, 6.328, 15.318], [8.758, 1.122, 15.216]]}, "run_times": ["melt and quench of 2 cells with the learned potential PET-MAD, 64 runs (160 atoms): 1,886 to 6,805 s each on 4 vCPUs (AMD EPYC, Intel Xeon).", "r²SCAN relaxation, 128 runs (160 atoms): 115 to 591 s each on 16 vCPUs (AMD EPYC, Intel Xeon).", "HSE06 single point, 4 runs (160 atoms): 429 to 851 s each on 16 vCPUs (AMD EPYC, Intel Xeon)."]}